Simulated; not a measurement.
{"series": "the O 1s line of O that is bonded to three Zr at an interface, from that of the amorphous SiO₂ there, by the stack", "what_changes": "the stack, and the atom's own place and strain", "about": "These values are gathered from the members' own records, and the series may have further members that aren't given here. A pair of members is compared in the methods that have both. The methods disagree on it if two put it in opposite orders, each by more than any stated margin, and it's otherwise too close to tell if one is within that margin. Signs are counted likewise. A percentage is null where the mean size is within the margin. Agreement between methods doesn't show that they're right.", "quantities": [{"quantity": "its shift, in eV", "methods_and_checks": ["XPS binding energies by ΔSCF in VASP 6.6.1, with plane waves to 420 eV and PAW potentials, in the screened hybrid HSE06, the meta-GGA r²SCAN and the GGA PBEsol, each self-consistent. A binding energy is the total energy with one core electron taken from one atom, less the ground state's, with the atoms held. The valence electrons relax about the hole. The hole is spherical and has no spin, and the other core electrons are frozen, so there are no multiplets, spin–orbit splittings, satellites or widths. The structures were relaxed beforehand in our DFT code's HSE06. The runs have the one k-point (¼, ¼, ¼). The electron leaves the cell, and the hole's periodic images are removed by this study's own solution of Komsa and Pasquarello's model, with the layers' calculated optical permittivities. That leaves a lone hole at its nearest interface, with the thick layer on each side going on for ever, and with any layer of under 8.5 Å between them as it is. No layer has free carriers. Each binding energy is calculated as a difference from the same line in a gas, and put on an absolute scale by the measured O 1s at 539.9 eV in H₂O (as given in Huang, J. Chem. Theory Comput., 20, 7990, 2024). A shift uses no measured value. The valence edge of Si is its bulk's, at the layer's middle in the clean stack, in each functional's own bands, and a crystal's includes spin–orbit coupling. Its distance from this cell's last filled level is our DFT code's, with r²SCAN's for PBEsol. A measurement from the Fermi level is higher by that level's height over the edge. Against measurements, this study's HSE06 values (r²SCAN's at metals) were off on average by 0.32 eV (28.4%) in 55 shifts of atoms at interfaces or defects (with the right sign in 50 of the 51 of 0.3 eV or more), 0.33 eV (12.1%) in 16 shifts between layers (with the right sign in 16 of the 16 of 0.3 eV or more) and 0.42 eV (42% of a typical shift of 1 eV) in 38 lines counted from another element's or from a metal's Fermi level. Our marks are 25% with nine right signs in ten for each of the first two groups, and 0.5 eV for the third. By those, the first misses. Without GeO₂'s values, whose miss led us to change Ge's PAW file, the first group was 0.29 eV (26.6%) off, and the first misses. 49 more measured values have no calculated one. A measured peak's assignment to a bonding is itself often inferred, and some were measured on another shell, as Ga's and Ge's 3d. Of the shifts in the first two groups, O's 12 were 0.50 eV (32.1%) off. As a test of the frozen core, HSE06's shifts between gas molecules were set against all-electron ΔSCF in PySCF: O 1s was, on average over 15 shifts, 0.02 eV (1%) off. Each value is one atom's, in one small model, and atoms of one bonding differ by a few tenths of an eV in a glass. The core is frozen but for the hole."], "members": [{"member": "O184 in a stack of ZrO₂/SiO₂ on Si(001), 0.1 Å into the amorphous SiO₂ from interface 3", "HSE06": -1.21, "r²SCAN": -1.29, "PBEsol": -1.19}, {"member": "O219 in a stack of ZrO₂/SiO₂ on Si(001), 1.3 Å into the amorphous ZrO₂ from interface 3", "HSE06": -1.48, "r²SCAN": -1.57, "PBEsol": -1.49}], "agreement": {"margin": 0.1, "all methods": {"on_each_member's_sign": {"agree": 2, "disagree": 0}, "on_each_pair's_order": {"agree": 1, "disagree": 0}}, "r²SCAN against HSE06": {"on_each_member's_sign": {"agree": 2, "disagree": 0}, "on_each_pair's_order": {"agree": 1, "disagree": 0}, "mean_difference": -0.085, "mean_absolute_difference_as_percent_of_the_mean_size": 6.3, "mean_absolute_difference_in_changes_between_members_as_percent_of_their_mean_size": 3.7}, "PBEsol against HSE06": {"on_each_member's_sign": {"agree": 2, "disagree": 0}, "on_each_pair's_order": {"agree": 1, "disagree": 0}, "mean_difference": 0.005, "mean_absolute_difference_as_percent_of_the_mean_size": 1.1, "mean_absolute_difference_in_changes_between_members_as_percent_of_their_mean_size": 11.1}}}]}